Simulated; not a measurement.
{"formula": "Ni8AlSi2", "space_group": "Immm", "property": "plasma frequency and Fermi velocity", "method": {"name": "r²SCAN", "program": "The DFT code and BoltzTraP2 26.3.1", "known_error": "In our tests on 28 metals, its plasma frequencies missed the measured ones by 13% in the median and were mostly too high, most of all in the magnets Fe and FeSn, at 1.7 and 2.6 times the measured."}, "notes": ["BoltzTraP2 interpolated the bands from 766 irreducible k-points. The sums over the Fermi surface are at 300 K, without spin–orbit coupling. The plasma frequency is Drude's, unscreened. All electrons are taken to have one mean free path λ, which isn't calculated. Correlations that make electrons heavier are left out."], "values": {"plasma_frequency_eV": 3.62, "rms_fermi_velocity_1e5_m_per_s": 3.48, "resistivity_times_mean_free_path_1e-16_ohm_m2": 14.1, "lowest_plasma_frequency_eV": 3.04, "highest_plasma_frequency_eV": 4.47, "resistivity_times_mean_free_path_along_best_axis_1e-16_ohm_m2": 9.45, "resistivity_times_mean_free_path_along_worst_axis_1e-16_ohm_m2": 19.5}, "structure": {"cell": {"a": 3.645, "b": 6.216, "c": 10.685}, "sites": [["Ni", "4g", 0, 0.3007, 0], ["Ni", "4i", 0, 0, 0.1499], ["Ni", "8l", 0, 0.2211, 0.337], ["Al", "2b", 0, 0.5, 0.5], ["Si", "4j", 0.5, 0, 0.3117]], "relaxed_in": "r²SCAN", "starting_structure": "a calculated one from the Alexandria database"}, "ground_state": {"method": "r²SCAN", "program": "dft", "energy_above_hull_meV_per_atom": 35, "magnetic_order": "none"}, "notes_on_the_results": {"notes": ["The plasma frequency is 4.47 eV along b, 3.18 along a and 3.04 along c, with a root mean square of 3.62. On their own k-mesh, these sums have 0.46 states per eV and atom at the Fermi level.", "The resistivity times λ is 9.45 × 10⁻¹⁶ Ω m² along b, 18.1 along a and 19.5 along c, with a harmonic mean of 14.1."]}, "run_times": {"this_property": ["r²SCAN single point with band energies, 5 runs (11 atoms, 432 k-points): from 10 s (bands at 112 k-points) to 22 s (bands at 766 k-points) on 16 vCPUs (AMD EPYC), summing to 82 s.", "BoltzTraP2, band interpolation and Boltzmann transport, 3 runs (11 atoms, 7 bands): from 6 s (112 irreducible k-points) to 11 s (766 irreducible k-points) on 4 vCPUs (AMD EPYC), summing to 24 s.", "Together these used 23 vCPU-minutes."]}}